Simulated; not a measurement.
{"compound": "Ga2(C2H7N2)2(Me)4", "formula": "C8H26Ga2N4", "g_per_mol": 317.8, "ligands_with_charges_guessed_from_their_bond_lengths": {"C2H7N2": "CN(C)[NH-], bound by 1 N to 2 metal atoms", "Me": "[CH3-], bound by 1 C"}, "crystal": "The start is a measured structure (at 213 K, Hecht, 2004, doi:10.1107/S160053680402080X; COD 2204129). As it's used here, it's in P-1 and is made of molecules, with 1 C8H26Ga2N4 in a primitive cell.", "method": "Plane-wave PAW DFT in VASP 6.6.1, at 520 eV, without spin–orbit coupling. rev-vdW-DF2 relaxed the crystal, with its cell and in its starting symmetry unless a mode at Γ proved clearly unstable, and the free molecule. r²SCAN-D4, r²SCAN+rVV10 and, in all but the dearest crystals, PBE0-D4 are single points on those structures. The compound is taken to stay this crystal and to evaporate whole: melting, other crystal forms, the loss of a ligand and decomposition weren't calculated, so a value doesn't show that it can be sublimed. Each molecule is in a cube that keeps it over 9 Å from its images, with a dipole correction. The crystal's k-mesh is 3×2×2 for its energies, in a primitive cell of 6.6×7.9×8.1 Å. PBE0's exact exchange is cut off at 7 Å in both phases. No other size of molecule was tried in the vapour. Every method shares rev-vdW-DF2's harmonic vibrations. The crystal has no thermal expansion or disorder, which overstates the entropy of sublimation and the pressure. The gas is ideal, with one conformer and any mirror image. Above its melting point the real pressure is the liquid's, which is lower. The vibrations come from finite differences, of 0.007 Å in the gas and 0.015 Å in the crystal, in a cell of 160 atoms at one k-point, with Phonopy and no dipole–dipole correction. Imaginary modes count as real, and none as under 8 cm⁻¹. By our own approximation, each group that can turn has a weak further spring, so that its entropy tends to a free rotor's and doesn't grow without limit.", "known_errors": ["In a check against measurements, rev-vdW-DF2 met our marks for enthalpies and temperatures, but missed our mark for changes between like compounds. They're mostly halides, carbonyls, cyclopentadienyls and β-diketonates, with no amide or alkoxide. Some vibrations, single points and gases' shapes were redone after its first scores.", "On 69 measured crystals the enthalpy's mean error was 13% in rev-vdW-DF2, 13% in r²SCAN-D4, 19% in r²SCAN+rVV10 and 11% in PBE0-D4, with biases of +8%, +3%, +17% and +3%. Part of that is the measurements', as two of one compound differ by 13% on average, in the 39 that have several. In rev-vdW-DF2 the change between 92 like pairs was off by 14 kJ/mol (81% of its mean size), with the right sign in 40 of the 53 changes of 10 kJ/mol or more.", "On 29, the kelvins at which a measured pressure is reached were off by 8%, 12%, 8% and 12%, in that order of methods, and the pressures by a mean 1.0, 1.6, 1.0 and 1.7 powers of ten. For the 16 metal-organics, hypothetical packings included, log10 of the calculated pressure over the measured one averaged +1.2, +1.9, +0.1 and +2.4, and 9 M(acac)3's entropies of sublimation were 12 to 20% too high, which r²SCAN+rVV10's high enthalpies offset.", "Hypothetical packings were off by 24% in 25 enthalpies and 15% in 6 temperatures, in rev-vdW-DF2. The worst temperature, ZrBr4's, was off by -44%.", "A second DFT program, our DFT code, repeated 44 early crystals' static energies on the same structures. It differed by a mean 1.5% in r²SCAN+rVV10, but was always lower in rev-vdW-DF2: by 4 to 7% for compounds with carbon, and by up to 18% for halides.", "In small crystals, 680 eV (six tested) or finer grids (five) moved the static energies by 0.6% at most. Another 3 Å on the least vacuum and the mesh's least repeat (eleven) moved them by up to 0.3%, or 2% in SbI3. A larger cell for the vibrations moved six crystals' entropies by up to 1.6%, and their lowest optical modes by up to 7%, but in 39 whose first cell had forces of over 0.04 eV/Å it moved the entropy by up to 6%, and in 17 of those a low mode by 10 to 58%. ", "For a random 30 early molecules of over 35 atoms, a longer search of the gas's shapes, from another seed, gained at most 0.6 kJ/mol (0.3% of the static energy). "], "spin": {"net_unpaired_electrons": "0", "about": "No other spin of the crystal's own molecule was calculated. The monomer's spin was chosen separately."}, "sublimation": [{"change": "Ga2(C2H7N2)2(Me)4, crystal → Ga2(C2H7N2)2(Me)4, gas", "static_energy_kJ_per_mol": {"rev-vdW-DF2": 99.9, "r²SCAN-D4": 98.4, "r²SCAN+rVV10": 106.8, "PBE0-D4": 95.2, "range": "11.6 kJ/mol, 12% of their mean size"}, "enthalpy_at_298_K_kJ_per_mol": {"rev-vdW-DF2": 94.4, "r²SCAN-D4": 92.9, "r²SCAN+rVV10": 101.3, "PBE0-D4": 89.7, "range": "11.6 kJ/mol, 12% of their mean size"}, "entropy_at_298_K_and_1_bar_J_per_mol_K": 225, "zero_point_change_kJ_per_mol": -4.8}, {"change": "1/2 Ga2(C2H7N2)2(Me)4, crystal → GaC4H13N2 (the monomer), gas", "static_energy_kJ_per_mol": {"rev-vdW-DF2": 134.4, "r²SCAN-D4": 145.3, "r²SCAN+rVV10": 151.9, "PBE0-D4": 141.1, "range": "17.5 kJ/mol, 12% of their mean size"}, "enthalpy_at_298_K_kJ_per_mol": {"rev-vdW-DF2": 127.1, "r²SCAN-D4": 138.0, "r²SCAN+rVV10": 144.6, "PBE0-D4": 133.7, "range": "17.5 kJ/mol, 13% of their mean size"}, "entropy_at_298_K_and_1_bar_J_per_mol_K": 226, "zero_point_change_kJ_per_mol": -7.7}], "vapour_pressure_over_the_crystal": {"°C": [25, 75, 125], "log10_Pa": {"r²SCAN-D4": [0.5, 2.8, 4.5], "r²SCAN+rVV10": [-1.0, 1.5, 3.4], "PBE0-D4": [1.0, 3.3, 4.9]}, "K_at_which_it_is_133_Pa_(1_Torr)": {"rev-vdW-DF2": 338, "r²SCAN-D4": 332, "r²SCAN+rVV10": 362, "PBE0-D4": 321, "range": "41 K, 12% of their mean size"}, "share_of_the_molecules_there": {"Ga2(C2H7N2)2(Me)4": {"rev-vdW-DF2": 1.0, "r²SCAN-D4": 1.0, "r²SCAN+rVV10": 1.0, "PBE0-D4": 1.0}, "GaC4H13N2 (the monomer)": {"rev-vdW-DF2": 1.1e-05, "r²SCAN-D4": 1e-07, "r²SCAN+rVV10": 7e-07, "PBE0-D4": 8.3e-08}}}, "parts_of_the_first_static_energy_kJ_per_mol": {"parting_the_rigid_molecules_in_rev-vdW-DF2": 104.1, "their_relaxing_in_the_gas_in_rev-vdW-DF2": -4.2, "the_D4_term_of_r²SCAN-D4": 61.0, "the_D4_term_of_PBE0-D4": 99.2}, "in_rev-vdW-DF2": {"mean_bonds_Å": {"measured": {"Ga–C": 1.968, "Ga–N": 2.019}, "relaxed_crystal": {"Ga–C": 1.977, "Ga–N": 2.043}, "gas": {"Ga–C": 1.975, "Ga–N": 2.05}}, "crystal": {"density_g_per_cm3": 1.448, "short_contacts_between_molecules_Å": {"C···H": 2.89, "C···C": 3.48, "H···H": 2.36}, "lowest_optical_modes_at_Γ_cm-1": "44 57 69 82 85 100 101 117 126 135 144 148", "space_group": "P-1", "hall_symbol": "-P 1", "cell_Å_and_degrees": [6.623, 7.944, 8.127, 113.76, 95.802, 106.248], "fractional_sites": "Ga 0.9882 0.2924 0.9123; N 0.8735 0.4698 0.6708; N 0.8503 0.4623 0.8429; C 0.7952 0.6192 0.6563; C 0.7487 0.2775 0.5157; C 0.7495 0.1046 0.9460; C 0.2173 0.2512 0.7782; H 0.6238 0.5920 0.6673; H 0.8964 0.7654 0.7670; H 0.8061 0.6176 0.5215; H 0.5734 0.2316 0.5158; H 0.7653 0.2843 0.3849; H 0.8113 0.1658 0.5238; H 0.6299 0.0042 0.8127; H 0.6659 0.1852 0.0427; H 0.8029 0.0143 0.0013; H 0.3144 0.3924 0.7845; H 0.1528 0.1434 0.6310; H 0.3251 0.2000 0.8435; H 0.6858 0.4171 0.8390"}, "gas": {"Ga2(C2H7N2)2(Me)4": {"search": "The learned potential OrbMol-v2 relaxed 24 shaken starts, with any groups turned, and no other isomer tried. DFT relaxed the shape that it has in the crystal's start, and the potential's lowest. They ended within 0.3 kJ/mol.", "ligand_atoms_at_bonding_distance": "Ga has 2 C and 2 N (×2)", "dipole_D": 0.0, "symmetry_within_0.3_Å": {"symmetry_number": 2}, "lowest_modes_cm-1": "17 68 71 85 85 97 103 103 109 113 122 130", "structure_Å": "Ga -0.184 0.114 1.476; Ga 0.184 -0.114 -1.476; N 1.628 2.021 0.047; N -1.628 -2.021 -0.047; N 1.251 0.632 0.107; N -1.251 -0.632 -0.107; C 2.545 2.239 -1.067; C 2.249 2.423 1.304; C -2.545 -2.239 1.067; C -2.249 -2.423 -1.304; C 0.583 -1.355 2.550; C -1.163 1.715 2.094; C -0.583 1.355 -2.550; C 1.163 -1.715 -2.094; H 2.819 3.303 -1.109; H 3.478 1.637 -0.960; H 2.056 1.967 -2.012; H 3.168 1.829 1.521; H 2.524 3.486 1.250; H 1.539 2.288 2.130; H -3.478 -1.637 0.960; H -2.056 -1.967 2.012; H -2.819 -3.303 1.109; H -3.168 -1.829 -1.521; H -2.524 -3.486 -1.250; H -1.539 -2.288 -2.130; H 1.567 -1.057 2.945; H 0.717 -2.255 1.930; H -0.051 -1.620 3.409; H -1.125 2.508 1.331; H -0.753 2.120 3.031; H -2.219 1.462 2.277; H -0.717 2.255 -1.930; H 0.051 1.620 -3.409; H -1.567 1.057 -2.945; H 0.753 -2.120 -3.031; H 2.219 -1.462 -2.277; H 1.125 -2.508 -1.331; H 2.109 0.062 0.258; H -2.109 -0.062 -0.258"}, "GaC4H13N2 (the monomer)": {"search": "The learned potential OrbMol-v2 relaxed 32 shaken starts, with its groups turned and its ligands swung about the metal. DFT relaxed the shape that it has in the crystal's start, and the potential's lowest. They ended within 0.3 kJ/mol. The potential then pulled loose donor atoms onto the metal, and searched again if that helped. DFT relaxed the result, which gained under 0.3 kJ/mol, if anything.", "net_unpaired_electrons": 0, "ligand_atoms_at_bonding_distance": "Ga has 2 C and 1 N", "dipole_D": 0.48, "symmetry_within_0.3_Å": {"symmetry_number": 1}, "lowest_modes_cm-1": "41 55 63 78 86 132 139 219 258 265 343 428", "structure_Å": "Ga -0.445 -0.788 0.332; N -0.018 0.986 0.111; N 0.992 1.439 -0.771; C 2.049 2.123 -0.036; C 0.425 2.293 -1.808; C -1.890 -1.104 1.626; C 0.597 -2.049 -0.743; H -0.486 1.757 0.614; H 2.477 1.435 0.706; H 2.840 2.438 -0.733; H 1.670 3.026 0.498; H -0.054 3.206 -1.382; H 1.218 2.608 -2.503; H -0.337 1.729 -2.364; H -2.733 -1.621 1.144; H -2.257 -0.160 2.053; H -1.538 -1.746 2.448; H 1.322 -1.498 -1.356; H -0.061 -2.634 -1.403; H 1.134 -2.760 -0.098"}}}, "run_times": ["r²SCAN single point on a molecule, to choose its spin, in VASP, 2 runs (20 to 40 atoms): 46 to 81 s each on 16 vCPUs (AMD EPYC, Intel Xeon).", "rev-vdW-DF2 relaxation of a crystal and its cell in VASP (40 atoms): 191 s on 16 vCPUs (Intel Xeon).", "rev-vdW-DF2 force constants of a crystal by finite differences in VASP, 2 runs (160 atoms): 3,074 to 3,228 s each on 16 vCPUs (AMD EPYC).", "phonons and free energies from the force constants, in Phonopy (40 atoms): 5 s on 4 vCPUs (AMD EPYC).", "single points on a crystal, up to r²SCAN+rVV10, in VASP (40 atoms): 96 s on 16 vCPUs (AMD EPYC).", "single points on a crystal, up to PBE0, in VASP (40 atoms): 745 s on 16 vCPUs (AMD EPYC).", "rev-vdW-DF2 single point on a molecule in its crystal's shape, in VASP (40 atoms): 97 s on 16 vCPUs (AMD EPYC).", "a search of a molecule's shapes, with the learned potential OrbMol-v2, 3 runs (20 to 40 atoms): 30 to 86 s each on 8 vCPUs (AMD EPYC, Intel Xeon).", "rev-vdW-DF2 relaxation of a molecule in VASP, 5 runs (20 to 40 atoms): 274 to 652 s each on 16 vCPUs (AMD EPYC, Intel Xeon).", "rev-vdW-DF2 force constants of a molecule by finite differences in VASP, 4 runs (20 to 40 atoms): 1,527 to 1,709 s each on 16 vCPUs (Intel Xeon).", "single points on a molecule, up to r²SCAN+rVV10, in VASP, 2 runs (20 to 40 atoms): 176 to 580 s each on 16 vCPUs (AMD EPYC).", "single points on a molecule, up to PBE0, in VASP, 2 runs (20 to 40 atoms): 88 to 480 s each on 16 vCPUs (AMD EPYC)."]}